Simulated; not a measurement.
{"formula": "CrMn3Pd12", "space_group": "P4/mmm", "property": "electric field gradients and quadrupole couplings", "method": {"name": "r²SCAN", "program": "our DFT code", "known_error": "In our tests on 74 crystals, none a known magnet or with a U, 83 quadrupole couplings lay typically 10% from the measured ones, but small ones can be far off, and in four salts with nearly degenerate d orbitals Fe's Mössbauer splittings were mostly 1.6 to 3 times too large."}, "notes": ["The gradients are for atoms at rest. Vzz is the tensor's principal value of largest size. A coupling is the size of eQVzz/h, for the isotope's tabulated quadrupole moment Q (Stone, IAEA, INDC(NDS)-0833, 2021). A site's number counts its element's sites in the structure's order.", "The gradients are those of the magnetic state, whose order, uneven filling of the orbitals or slight distortion can give a site a gradient or an asymmetry that the structure's symmetry forbids. Where it makes a site's atoms differ, the largest is given. An NQR line leaves out the hyperfine field of that order, which would split it.", "The remaining notes are on the crystal's structure and ground state.", "r²SCAN puts the magnetic metals Cr, Fe and Co too low in energy beside many of their compounds, so one that has been made can seem unstable, most of all where that element is among its competing phases.", "r²SCAN can give a metal moments that are too large, or that the real one lacks, and can choose the wrong order."], "caution": "Some of these results are doubtful; see the notes after them.", "structure": {"cell": {"a": 3.9, "c": 15.621}, "sites": [["Cr", "1a", 0, 0, 0], ["Mn", "1b", 0, 0, 0.5], ["Mn", "2g", 0, 0, 0.2506], ["Pd", "1c", 0.5, 0.5, 0], ["Pd", "1d", 0.5, 0.5, 0.5], ["Pd", "2h", 0.5, 0.5, 0.2493], ["Pd", "4i", 0, 0.5, 0.1243], ["Pd", "4i", 0, 0.5, 0.3746]], "relaxed_in": "r²SCAN", "starting_structure": "a calculated one from the Alexandria database"}, "values": {"sites": {"Cr": {"Vzz_1e21_V_per_m2": null}, "Mn1": {"Vzz_1e21_V_per_m2": -0.34, "asymmetry": 0.0, "Vzz_axis": "along c", "isotope": "55Mn", "quadrupole_coupling_size_MHz": 2.71, "highest_NQR_line_MHz": 0.813}, "Mn2": {"Vzz_1e21_V_per_m2": -0.07, "asymmetry": 0.0, "Vzz_axis": "along c", "isotope": "55Mn", "quadrupole_coupling_size_MHz": 0.533, "highest_NQR_line_MHz": 0.16}, "Pd1": {"Vzz_1e21_V_per_m2": -3.93, "asymmetry": 0.0, "isotope": "105Pd", "quadrupole_coupling_size_MHz": 62.6, "highest_NQR_line_MHz": 18.8}, "Pd2": {"Vzz_1e21_V_per_m2": -3.66, "asymmetry": 0.0, "isotope": "105Pd", "quadrupole_coupling_size_MHz": 58.5, "highest_NQR_line_MHz": 17.5}, "Pd3": {"Vzz_1e21_V_per_m2": -3.34, "asymmetry": 0.0, "isotope": "105Pd", "quadrupole_coupling_size_MHz": 53.3, "highest_NQR_line_MHz": 16.0}, "Pd4": {"Vzz_1e21_V_per_m2": -3.86, "asymmetry": 0.03, "isotope": "105Pd", "quadrupole_coupling_size_MHz": 61.7, "highest_NQR_line_MHz": 18.5}, "Pd5": {"Vzz_1e21_V_per_m2": -2.54, "asymmetry": 0.38, "isotope": "105Pd", "quadrupole_coupling_size_MHz": 40.5, "highest_NQR_line_MHz": 11.8}}}, "ground_state": {"method": "r²SCAN", "program": "our DFT code", "energy_above_hull_meV_per_atom": 8, "magnetic_order": "antiferromagnetic", "kind_of_order_is_decided_in_this_method": false}, "notes_on_the_results": {"notes": ["In 10²¹ V/m², Vzz comes out as +0.49 (asymmetry 0.00) at Cr. That isn't given as a value, since it changes much with the k-points.", "At Mn1, a coarser mesh of k-points changes the gradient by 12%.", "At Mn2, a coarser mesh of k-points changes the gradient by 22%.", "By Löwdin's projections, Mn1's d orbitals hold 5.41 electrons, and dxy + dx²−y² − (dxz + dyz)/2 − dz² is −0.01, with z along the axis of Vzz; Mn2's d orbitals hold 5.39 electrons, and dxy + dx²−y² − (dxz + dyz)/2 − dz² is −0.01, with z along the axis of Vzz. These counts move charge from anions to cations, so they compare only between sites with like neighbours, and to about 0.03 electron. A positive imbalance makes Vzz more positive, but uneven p orbitals, which aren't counted, often outweigh it.", "The gradient at Pd1, Pd2, Pd3, Pd4 and Pd5 is what is left of large parts that cancel. In our repeats of gradients over 0.3 × 10²¹ V/m² that passed our other checks, our DFT code's and VASP's sizes differed by over a quarter at 3 of 36 sites of Pd and 12 of 55 of Pt.", "At Pd1, Pd2, Pd3, Pd4 and Pd5, a coarser mesh of k-points may change the gradient by up to a quarter, or by 0.04 × 10²¹ V/m² where it is small.", "The remaining notes are on the crystal's structure and ground state.", "The magnetic order is undecided, since the lowest states are too close to rank with confidence."]}, "run_times": {"this_property": ["Our DFT code, r²SCAN single point with electric field gradients, 2 runs (32 atoms, spin-polarised): 94 s (256 k-points) and 2.9 min (128 k-points) on 16 vCPUs.", "Our DFT code, r²SCAN single point (32 atoms, 432 k-points, spin-polarised): 5.2 min on 16 vCPUs (Intel Xeon).", "Together these used 2.6 vCPU-hours."]}}